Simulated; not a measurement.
{"formula": "ThTe3", "space_group": "P2_1/m", "property": "Bader charges", "method": {"name": "r²SCAN+rVV10, with Bader's analysis of the density", "program": "our DFT code", "known_error": "In our tests on over 100 crystals, our DFT code's and VASP's mean charges of an element differed by 0.01 e in the median, and by about 0.3 e at most, in perchlorates, where our DFT code's match a calculation with all the electrons."}, "notes": ["Sites are numbered by element in the order of the structure's list, and are given only where an element's atoms differ by 0.05 e or more.", "A Bader charge is not an oxidation state: in a salt it's usually smaller, and in an alloy it also counts how the atoms share the space.", "Our own script averages the atoms' charges, and gives any maximum of the density on a bond between two like atoms of a non-metal or metalloid to those atoms.", "The values leave out spin–orbit coupling.", "The remaining notes are on the crystal's structure and ground state.", "Without spin–orbit coupling, a narrow gap in r²SCAN+rVV10 of a compound of Sb, Te, Hg or Tl can be too wide as well as too narrow.", "With spin–orbit coupling a gap in r²SCAN+rVV10 is usually too narrow, so it needn't be nearer the real one than the gap without."], "values": {"mean_charges_e": {"Th": 1.98, "Te": -0.66}, "charges_of_unlike_sites_e": {"Te1": -0.47, "Te2": -0.47, "Te3": -1.04}, "mean_basin_volumes_Å3": {"Th": 23.1, "Te": 39.9}}, "structure": {"cell": {"a": 6.216, "b": 4.414, "c": 10.506, "beta": 97.71}, "sites": [["Th", "2e", 0.2148, 0.25, 0.341], ["Te", "2e", 0.0549, 0.25, 0.8314], ["Te", "2e", 0.6137, 0.25, 0.8437], ["Te", "2e", 0.7351, 0.25, 0.4367]], "relaxed_in": "r²SCAN+rVV10", "starting_structure": "a calculated one from the Materials Project"}, "ground_state": {"method": "r²SCAN+rVV10", "program": "our DFT code", "energy_above_hull_meV_per_atom": 0, "magnetic_order": "none"}, "run_times": {"this_property": ["Our DFT code, r²SCAN+rVV10 single point with Bader charges (8 atoms, 144 k-points): 43 s on 4 vCPUs (AMD EPYC)."]}}